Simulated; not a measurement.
{"formula": "La6Ru2Zn", "space_group": "C2/m", "property": "Bader charges", "method": {"name": "r²SCAN, with Bader's analysis of the density", "program": "our DFT code", "known_error": "In our tests on over 100 crystals, our DFT code's and VASP's mean charges of an element differed by 0.01 e in the median, and by about 0.3 e at most, in perchlorates, where our DFT code's match a calculation with all the electrons."}, "notes": ["Sites are numbered by element in the order of the structure's list, and are given only where an element's atoms differ by 0.05 e or more.", "A Bader charge is not an oxidation state: in a salt it's usually smaller, and in an alloy it also counts how the atoms share the space.", "Our own script averages the atoms' charges, and gives any maximum of the density on a bond between two like atoms of a non-metal or metalloid to those atoms.", "Electrons between the atoms, as in an electride, count as an atom's unless the density has a maximum there."], "values": {"mean_charges_e": {"La": 0.77, "Ru": -1.59, "Zn": -1.47}, "charges_of_unlike_sites_e": {"La1": 0.76, "La2": 0.81, "La3": 0.74}, "mean_basin_volumes_Å3": {"La": 27.4, "Ru": 26.4, "Zn": 35.8}}, "structure": {"cell": {"a": 10.468, "b": 5.306, "c": 9.23, "beta": 99.49}, "sites": [["La", "4i", 0.0648, 0, 0.3424], ["La", "4i", 0.3089, 0, 0.8861], ["La", "4i", 0.3822, 0, 0.3368], ["Ru", "4i", 0.2732, 0, 0.6207], ["Zn", "2a", 0, 0, 0]], "relaxed_in": "r²SCAN", "starting_structure": "a calculated one from the Alexandria database"}, "ground_state": {"method": "r²SCAN", "program": "our DFT code", "energy_above_hull_meV_per_atom": 56, "magnetic_order": "none"}, "run_times": {"this_property": ["Our DFT code, r²SCAN single point with Bader charges (9 atoms, 384 k-points): 17 s on 16 vCPUs (AMD EPYC)."]}}